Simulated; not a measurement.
{"formula": "BaPt4Ge12", "space_group": "Im-3", "property": "barrier to an atom's migration", "of": {"atom": "Ba", "mechanism": "vacancy", "path": "the easiest"}, "method": {"name": "r²SCAN in a supercell, on paths from nudged elastic bands in the learned potential PET-MAD", "program": "The DFT code, with UPET 0.3.1 and ASE 3.30 for the paths", "known_error": ""}, "notes": ["The barrier is the least energy, above the lowest form of one isolated vacancy, at which the hops that were found join into an endless path. The energy to make the vacancy, its binding to other defects, and zero-point motion are left out.", "The supercell has 68 atoms and repeats every 12.3 Å, with the crystal's lattice held. The vacancy is neutral, since the crystal is a metal.", "The potential's own figures and the size corrections come from structures that the learned potential PET-MAD relaxed and DFT didn't. The potential was trained on r²SCAN.", "Only hops between Ba's own sites were tried, though in an alloy a path through another element's may be lower.", "Each energy has its own size correction, for the strain between the defect and its periodic copies, which the potential finds in a cell of 272 atoms.", "The search follows a limited number of forms and hops, and can miss a lower path.", "Fixed settings of the search for hops, unless a run says otherwise: BFGS relaxes the defect's forms to 0.015 eV/Å or for 150 steps, whichever comes first. Each hop is first relaxed halfway along, in up to 5 of the roomiest ways past the atoms in between. Only hops that may bear on a barrier, and a few more, get a band, by one of those ways. Another way gets one only if its middle lies below that band's top, so a lower way can be missed. A band starts with 5 to 9 images between its ends, and has springs of 1 eV/Å² and the improved tangent. FIRE moves it to 0.3 eV/Å or for 25 steps, and then, with its top image climbing and looser limits for the others, to 0.04 eV/Å or for 80 steps. A band that passes a resting place is split there. A top image that hasn't settled is then moved on its own, by BFGS. A hop is given up if its ends relax to other places, if over 0.12 eV/Å is left on its top image, or if an atom jumps over 2.2 Å between images. In a larger cell BFGS relaxes each form and saddle to 0.01 eV/Å or for 110 steps, with a saddle kept from moving along its unstable mode, or along its band if none is found. It counts as lost there if its fastest atom's distance to one of its 4 nearest neighbours changes by over 0.3 Å. Any band still running 120 minutes into the search is stopped, and so is any relaxation at 180 minutes.", "Fixed settings of the denser bands in PET-MAD: up to 12 hops that still have no saddle, and may decide the easiest path or the barrier that was asked for, get such bands from two starts, and keep the lower. Those have 7 to 35 images between their ends, whatever number the run has set, and springs of 5 eV/Å². FIRE moves them whole for up to 250 steps, and only then do their top images climb, by BFGS. They are given up 220 minutes into the search, and in this potential the search's other two limits on time are 180 minutes longer than usual.", "Fixed settings of DFT's correction of a hop: it takes up to 10 quasi-Newton steps, which start from the potential's force constants and move no atom over 0.2 Å. They end once the next is predicted to change the energy by under 0.02 eV, or 0.06 after the last that is allowed, and that change is added. A saddle whose first forces reach 0.15 eV/Å (rms) is also tested by a step off it, if any step is left.", "The values leave out spin–orbit coupling."], "caution": "Some of these results are doubtful; see the notes after them.", "structure": {"cell": {"a": 8.717}, "sites": [["Ba", "2a", 0, 0, 0], ["Pt", "8c", 0.25, 0.25, 0.25], ["Ge", "24g", 0, 0.1518, 0.3566]], "relaxed_in": "r²SCAN", "starting_structure": "a calculated one from the Materials Project"}, "values": {"barrier_eV": 4.13, "path_crosses_the_crystal": "in all three directions", "hops_calculated_in_DFT": [{"between": "two Ba sites", "length_Å": 8.72, "direction": "along ⟨100⟩", "saddle_above_the_lowest_form_eV": 4.13}, {"between": "two Ba sites", "length_Å": 7.55, "direction": "along ⟨111⟩", "saddle_above_the_lowest_form_eV": 4.64}], "neighbours_of_the_moving_atom": {"at_the_limiting_saddle": "4 Ge at 3.00 to 3.33 Å and 4 Pt at 3.26 Å", "nearest_other_atom_there": "Ge at 4.01 Å", "nearest_Ge_when_it_is_on_its_lattice_site": "12 at 3.38 Å"}, "size_correction_in_the_barrier_eV": -0.11, "by_the_learned_potential_alone": {"barrier_eV": 3.96, "energies_along_the_limiting_hop_without_size_correction_eV": [0.0, 0.04, 0.44, 0.98, 1.22, 1.4, 1.77, 2.5, 3.35, 4.01, 4.07, 3.6, 2.99, 2.51, 2.17, 2.02, 2.0, 1.78, 1.57, 1.81, 1.97, 1.99, 2.14, 2.49, 2.98, 3.62, 4.04, 3.96, 3.27, 2.41, 1.7, 1.35, 1.19, 0.95, 0.44, 0.04, 0.0], "limiting_hop_bows_by_Å": 0.0}}, "ground_state": {"method": "r²SCAN", "program": "dft", "energy_above_hull_meV_per_atom": 11, "magnetic_order": "none"}, "notes_on_the_results": {"notes": ["In the potential, and before any correction for the cell's size, the limiting hop has a resting place on the way, 2.51 eV below the saddle.", "On the potential's vacancy and saddle, r²SCAN found forces of 0.13 eV/Å (rms). Relaxing them in r²SCAN moved atoms by up to 0.08 Å. That took 1 step for the vacancy and 1 step for the saddle.", "The potential's own barrier is rough, as any over 3 eV is, since a potential learns few cells that are so squeezed.", "In the supercell the potential has 4.07 eV for the saddle that limits its own easiest path, and on the same structures, with no atom moved, a second potential, PET-OMat, has 4.65 eV."]}, "run_times": {"this_property": ["The learned potential PET-MAD, relaxations and nudged elastic bands for a vacancy's hops, then single points of the smaller cell in PET-OMat (67 atoms, at least 2 paths, minima and saddles relaxed again with 271 atoms): 96 min on 16 vCPUs (AMD EPYC).", "The learned potential PET-MAD, finite-difference Hessian to precondition DFT's steps, 3 runs (67 atoms): 33 to 57 s each on 4 vCPUs, summing to 2.1 min.", "r²SCAN single point, 9 runs (67 atoms, 4×4×4 k-mesh): 27 s to 4.2 min each on 16 vCPUs (AMD EPYC), summing to 23 min.", "Together these used 32 vCPU-hours."]}}